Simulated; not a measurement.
{"property": "formation energy and charge levels of a defect in a 2D semiconductor or insulator", "host": "monolayer MoTe₂ (2H)", "formula": "MoTe2", "defect": "Ni on a site of Mo", "symbol": "Ni_Mo", "series": ["Atoms on a site of Mo, in monolayer MoTe₂, with what is put in changing", "Monolayers with Ni on the site of a cation, with the host changing"], "method": "Plane-wave PAW DFT in our DFT code, on a free-standing monolayer that repeats only in its plane, with no symmetry and no vibrations. r²SCAN+rVV10 made 90 rough relaxations in a cell of 36 sites at one k-point, from different sites, remade bonds, random moves and net spins, and from the lowest neutral shapes among 120 relaxations in the learned potential PET-MAD and in another. r²SCAN+rVV10 relaxed the lowest few at each charge in the main cell of 108 sites at Γ, and HSE06, which has no dispersion here, relaxed the lowest few of those, and each charge's shape at the next. r²SCAN+rVV10 also tried HSE06's lowest. rev-vdW-DF2 relaxed only r²SCAN+rVV10's lowest, or failing that HSE06's. Each of these three functionals has its own lattice, which is held. Forces were brought under 0.025 eV/Å. The charges from −2 to +2 were tried. The screened hybrid is a single point on HSE06's structure. It is r²SCAN with a share of exact exchange that follows the sheet's calculated screening, from 5% at short range to 100% at long range. Spin–orbit coupling is only in the values that name it, which are single points with any moment along the normal. Each listed charge's lowest state in the main cell was tested by our DFT code's search for lower electronic states. A charged cell is corrected to a lone defect by our own form of the dielectric-slab correction (after Komsa and others, Phys. Rev. X 4, 031044), with r²SCAN+rVV10's static polarisabilities and the far atoms' potentials.", "lab_check_and_known_error": "This kind missed its lab check for levels, sites and ionisation energies, and passed it for the type of doping. The levels were measured by tunnelling in Mo and W dichalcogenides on substrates, while these sheets are free, and are themselves uncertain by 0.1 to 0.35 eV. With spin–orbit shifts added, HSE06's one-electron levels missed 21 measured depths by 0.30 eV on average (14% of the gap, against a mark of 10%), mostly by being shallower, and ordered 87% of clearly different pairs rightly. Its charge transition levels missed 12 by 0.29 eV (15%), the screened hybrid's by 0.27 (14%), and both ordered only 55% rightly. HSE06 had the measured type of doping in 24 of 26 cases, and the site, shape or spin in 10 of 14, some of them measured on thicker crystals, and two hosts' ionisation energies missed by 3% on average. Before doubtful measurements were set aside those were 25 of 29, 10 of 15 and, for three hosts, 6%. No formation energy was checked against a measurement. In r²SCAN+rVV10, and mostly in Mo and W dichalcogenides, a cell about twice as large moved formation energies and levels by 0.02 eV on average (under 1% of the mean energy or gap), though a shallow carrier's can move by 0.2. In that functional VASP repeated 49 formation energies to 0.02 eV on average (0.7% of their mean size), and 99 levels to under 0.01 eV (0.3% of the gap). In 59 cases from across this kind, a search with three times the starts found an HSE06 state that was over 0.1 eV lower (4% of a typical gap) at 10 of 195 charges, by up to 0.85 eV, though at none in a Mo or W dichalcogenide.", "definitions": "A defect counts as named while its guests stay near their sites and no other atom leaves its own by most of a bond. Other defects of the same atoms, such as swaps, weren't searched in full. Charge transition levels are thermodynamic, between the lowest shapes and spins found at each charge, and include the weakly screened energy of charging a sheet in vacuum. Of the band gaps, only the screened hybrid's and G₀W₀'s have that energy too, so a level just beyond another method's edge (a negative depth) can be inside a free sheet's gap. The screened hybrid's depths can be a few tenths of an eV too large, as its gap is mostly wider than G₀W₀'s and lacks spin–orbit coupling. A substrate or a dielectric would narrow the gap, and make donors and acceptors shallower. A carrier spreads over the cell if its mean weight on the outer half of the atoms is over 60% of that on all. A charge that is only such a carrier isn't counted, and a method that doesn't hold a charge has no value for its levels. A defect that is positive at mid-gap acts as a donor, and one that is negative as an acceptor, while a neutral one may still be a deep trap. There two charges are given where a level lies within 0.1 eV, and a neutral defect's spread carrier counts as given up. The screening length is 2π times the in-plane polarisability. One-electron levels are Kohn–Sham eigenvalues above that method's valence band, aligned by the far atoms with no charge correction. They're among the ten bands on either side of the last filled one, less those that spread over the cell. Without spin or spin–orbit coupling each holds two electrons. HSE06's solid reservoirs have r²SCAN+rVV10's cells, which are scaled to its own minimum unless they hold layers, chains or molecules. In a limit that is rich in one of the host's elements, the monolayer sets the other's, and no further compound is considered. A method in which the monolayer is unstable against its elements has no such limits. Heights count from the bent sheet, and nearest atoms are in Å from the defect's middle, with z along the normal. Moments are Hirshfeld's. A small v is a vacancy.", "notes": ["The functionals differ over magnetic metals, and HSE06 suits them least, so formation energies from metallic Ni are less sure, though the levels don't rest on that. In HSE06, r²SCAN+rVV10 and rev-vdW-DF2 that metal has 0.9, 0.7 and 0.6 μB, and a cohesion of 3.4, 4.8 and 4.9 eV an atom.", "Ni_Mo(+2) has another spin within 0.05 eV in HSE06, so its spin is undecided.", "Ni_Mo(+2) has opposed moments in HSE06, which favours them, so it may be a broken-symmetry stand-in for the true spin state. Its largest moment is 0.6 μB there, and 0.5 in r²SCAN+rVV10.", "Ni_Mo(+1) has another spin within 0.05 eV in HSE06, so its spin is undecided.", "Ni_Mo(0) has another spin within 0.05 eV in HSE06, so its spin is undecided.", "Ni_Mo(0) has opposed moments in HSE06, which favours them, so it may be a broken-symmetry stand-in for the true spin state. Its largest moment is 0.8 μB there, and 0.6 in r²SCAN+rVV10.", "Ni_Mo(-1) has opposed moments in HSE06, which favours them, so it may be a broken-symmetry stand-in for the true spin state. Its largest moment is 0.8 μB there, and 0.6 in r²SCAN+rVV10.", "Ni_Mo(-2) is counted, in r²SCAN+rVV10 and the runs that start from it, with another shape. There: One Ni lies 0.30 Å along the normal and 0.75 Å sideways from a site of Mo, with 5 Te at 2.49 (×4) and 2.65 Å and 2 Mo at 3.02 Å. From it, that site's other neighbours are 1 Te at 3.88 Å. The sheet bends by 0.1 Å across the cell.", "Ni_Mo(-2) has opposed moments in HSE06, which favours them, so it may be a broken-symmetry stand-in for the true spin state. Its largest moment is 0.8 μB there, and 0.6 in r²SCAN+rVV10."], "host_values": {"lattice_constants_Å": {"HSE06": [3.512], "r²SCAN+rVV10": [3.54], "rev-vdW-DF2": [3.538]}, "bonds_in_HSE06_Å": {"Mo–Te": [2.7]}, "band_gap_eV": {"HSE06": 1.57, "screened hybrid": 1.9, "r²SCAN+rVV10": 1.17, "rev-vdW-DF2": 1.11, "r²SCAN+rVV10 with spin–orbit coupling": 1.04, "G₀W₀ from r²SCAN, on HSE06's structure": 1.67}, "valence_band_from_the_vacuum_eV": {"HSE06": -5.22, "screened hybrid": -5.4, "r²SCAN+rVV10": -5.08, "rev-vdW-DF2": -5.08, "r²SCAN+rVV10 with spin–orbit coupling": -4.95}, "static_screening_length_in_r²SCAN+rVV10_Å": 67.6, "carriers_trapped_by_the_perfect_sheet": {"about": "In the same cells and methods, the sheet with no defect was searched for a pair of holes or of electrons that traps itself, from joined atoms and broken bonds, and in HSE06 for a single carrier, from a few distortions. A positive depth means that they are lower trapped than in the band, and a negative one that the state is metastable. No barrier to trapping was calculated, and none of this was checked against a measurement.", "states": [{"carriers": "an electron", "structure_in_HSE06": "No bond is made or broken. The largest moment is 0.78 μB, on Mo.", "transition": "(0/-1)", "below_the_conduction_band_eV": {"HSE06": -0.06, "screened hybrid": 0.02}}, {"carriers": "two electrons", "structure_in_HSE06": "No bond is made or broken. The largest moment is 0.80 μB, on Mo.", "transition": "(0/-2)", "below_the_conduction_band_eV": {"HSE06": -0.33, "screened hybrid": -0.24}}]}, "formation_energy_eV_per_formula_unit": {"HSE06": -1.0, "r²SCAN+rVV10": -0.66, "rev-vdW-DF2": -0.53}}, "formation_energy_when_neutral_eV": {"from fcc Ni and bcc Mo": {"HSE06": 2.3, "r²SCAN+rVV10": 2.27, "rev-vdW-DF2": 2.17}, "on the two limits": "They are lower bounds, since a guest's own compounds with the host's elements may form first, which can raise them by several eV.", "Mo-rich, with Ni from fcc Ni": {"HSE06": 2.3, "r²SCAN+rVV10": 2.27, "rev-vdW-DF2": 2.17}, "Te-rich, with Ni from fcc Ni": {"HSE06": 1.3, "r²SCAN+rVV10": 1.61, "rev-vdW-DF2": 1.64}}, "charge_with_the_Fermi_level_at_mid_gap": {"HSE06": "0 or -1", "screened hybrid": "0", "r²SCAN+rVV10": "0", "rev-vdW-DF2": "0"}, "charges_stable_within_the_gap": {"HSE06": [1, 0, -1], "screened hybrid": [1, 0, -1]}, "charge_transition_levels": [{"transition": "(+2/+1)", "from_the_vacuum_eV": {"HSE06": -5.63, "screened hybrid": -5.57, "r²SCAN+rVV10": -5.6, "rev-vdW-DF2": -5.52, "r²SCAN+rVV10 with spin–orbit coupling": -5.57}, "above_the_valence_band_eV": {"HSE06": -0.42, "screened hybrid": -0.17, "r²SCAN+rVV10": -0.53, "rev-vdW-DF2": -0.44, "r²SCAN+rVV10 with spin–orbit coupling": -0.62}, "below_the_conduction_band_eV": {"HSE06": 1.98, "screened hybrid": 2.08, "r²SCAN+rVV10": 1.7, "rev-vdW-DF2": 1.54, "r²SCAN+rVV10 with spin–orbit coupling": 1.66}}, {"transition": "(+1/0)", "from_the_vacuum_eV": {"HSE06": -4.89, "screened hybrid": -4.8, "r²SCAN+rVV10": -4.85, "rev-vdW-DF2": -4.98, "r²SCAN+rVV10 with spin–orbit coupling": -4.83}, "above_the_valence_band_eV": {"HSE06": 0.33, "screened hybrid": 0.6, "r²SCAN+rVV10": 0.23, "rev-vdW-DF2": 0.1, "r²SCAN+rVV10 with spin–orbit coupling": 0.12}, "below_the_conduction_band_eV": {"HSE06": 1.24, "screened hybrid": 1.3, "r²SCAN+rVV10": 0.95, "rev-vdW-DF2": 1.01, "r²SCAN+rVV10 with spin–orbit coupling": 0.92}}, {"transition": "(0/-1)", "from_the_vacuum_eV": {"HSE06": -4.35, "screened hybrid": -4.28, "r²SCAN+rVV10": -4.31, "rev-vdW-DF2": -4.29, "r²SCAN+rVV10 with spin–orbit coupling": -4.29}, "above_the_valence_band_eV": {"HSE06": 0.87, "screened hybrid": 1.12, "r²SCAN+rVV10": 0.77, "rev-vdW-DF2": 0.79, "r²SCAN+rVV10 with spin–orbit coupling": 0.66}, "below_the_conduction_band_eV": {"HSE06": 0.7, "screened hybrid": 0.78, "r²SCAN+rVV10": 0.41, "rev-vdW-DF2": 0.32, "r²SCAN+rVV10 with spin–orbit coupling": 0.38}}, {"transition": "(-1/-2)", "from_the_vacuum_eV": {"HSE06": -3.54, "screened hybrid": -3.48, "r²SCAN+rVV10": -3.59, "rev-vdW-DF2": -3.71, "r²SCAN+rVV10 with spin–orbit coupling": -3.59}, "above_the_valence_band_eV": {"HSE06": 1.67, "screened hybrid": 1.92, "r²SCAN+rVV10": 1.48, "rev-vdW-DF2": 1.37, "r²SCAN+rVV10 with spin–orbit coupling": 1.35}, "below_the_conduction_band_eV": {"HSE06": -0.1, "screened hybrid": -0.02, "r²SCAN+rVV10": -0.31, "rev-vdW-DF2": -0.26, "r²SCAN+rVV10 with spin–orbit coupling": -0.32}, "notes_on_the_results": {"caution": ["In HSE06 and the screened hybrid the perfect sheet's own level for trapped electrons is deeper than this one or within 0.2 eV of it, so in this step the defect holds them little better, if at all. At the charge -2, r²SCAN+rVV10 has another shape or spin than HSE06, and rev-vdW-DF2 starts from that."]}}], "agreement_of_the_methods": "HSE06, r²SCAN+rVV10 and rev-vdW-DF2 agree on the sign of the formation energy from the elements, and span 0.13 eV, or 6% of the largest. HSE06, screened hybrid, r²SCAN+rVV10 and rev-vdW-DF2 agree on its charge at mid-gap, though a level lies close to there. From the vacuum, the 4 functionals' (+2/+1) levels span 0.11 eV, or 7% of HSE06's gap. From the vacuum, the 4 functionals' (+1/0) levels span 0.18 eV, or 11% of HSE06's gap. From the vacuum, the 4 functionals' (0/-1) levels span 0.07 eV, or 4% of HSE06's gap. From the vacuum, the 4 functionals' (-1/-2) levels span 0.23 eV, or 15% of HSE06's gap.", "states": [{"charge": 2, "method": "HSE06", "net_spin_μB": 0, "structure": "One Ni lies 0.29 Å sideways from a site of Mo, with 6 Te at 2.55 (×4) and 2.67 (×2) Å. Of the host's atoms, these have drawn together: Te–Te from 3.57 to 3.11 Å.", "largest_moments_μB": ["Mo 0.62", "Mo -0.61", "Mo -0.38", "Mo 0.38", "Mo -0.17", "Mo 0.17", "Mo -0.10"], "Bader_charges_e": ["Ni -0.04"], "one_electron_levels_in_the_gap_eV": {"HSE06": ["0.74: up, empty, 58% on Mo, 33% on Te, 9% on Ni", "0.83: up, empty, 69% on Mo, 28% on Te", "1.19: up, empty, 74% on Te, 16% on Ni, 10% on Mo", "1.29: up, empty, 62% on Te, 24% on Ni, 14% on Mo", "1.40: up, empty, 74% on Mo, 25% on Te", "0.74: down, empty, 58% on Mo, 33% on Te, 9% on Ni", "0.83: down, empty, 69% on Mo, 28% on Te", "1.19: down, empty, 74% on Te, 16% on Ni, 10% on Mo", "1.29: down, empty, 62% on Te, 24% on Ni, 14% on Mo", "1.40: down, empty, 74% on Mo, 25% on Te"], "r²SCAN+rVV10 with spin–orbit coupling": ["0.27 (×2): empty", "0.37 (×2): empty", "0.72 (×4): empty", "0.92 (×2): empty", "1.03 (×2): empty"]}, "charge_correction_eV": 2.57, "nearest_atoms": ["Ni 0.00 0.00 0.00", "Te 0.00 2.17 1.55", "Te 0.00 2.17 -1.56", "Te 1.80 -0.70 -1.66", "Te 1.80 -0.70 1.66", "Te -1.80 -0.70 1.66", "Te -1.80 -0.70 -1.66", "Mo 1.81 -2.82 0.00", "Mo -1.81 -2.82 0.00", "Mo -1.88 3.41 0.00", "Mo 1.88 3.42 0.00", "Mo 3.70 0.34 0.00", "Mo -3.70 0.34 0.00", "Te 0.00 -3.76 1.80", "Te 0.00 -3.76 -1.80"], "next_states_found": [{"higher_by_eV": {"HSE06": 0.0}, "net_spin_μB": 2, "structure": "One Ni lies 0.29 Å sideways from a site of Mo, with 6 Te at 2.55 (×4) and 2.67 (×2) Å. Of the host's atoms, these have drawn together: Te–Te from 3.57 to 3.11 Å."}, {"higher_by_eV": {"HSE06": 0.37}, "net_spin_μB": 0, "structure": "One Ni lies 0.25 Å sideways from a site of Mo, with 6 Te at 2.52 (×2) and 2.62 (×4) Å."}]}, {"charge": 1, "method": "HSE06", "net_spin_μB": 3, "structure": "One Ni lies on a site of Mo, with 6 Te at 2.58 Å.", "largest_moments_μB": ["Mo 0.49", "Mo 0.49", "Mo 0.49", "Mo 0.48", "Mo 0.48", "Mo 0.48", "Mo 0.18"], "Bader_charges_e": ["Ni -0.00"], "one_electron_levels_in_the_gap_eV": {"HSE06": ["0.08 (×2): up, filled, 67% on Mo, 29% on Te", "1.11: up, empty, 73% on Mo, 27% on Te", "1.42 (×4): up, empty, 52% on Te, 36% on Mo, 12% on Ni", "0.98: down, empty, 73% on Mo, 23% on Te", "1.08 (×2): down, empty, 66% on Mo, 30% on Te, 5% on Ni", "1.52 (×2): down, empty, 65% on Te, 22% on Ni, 12% on Mo"], "r²SCAN+rVV10 with spin–orbit coupling": ["0.08: filled", "0.45: empty", "0.55: empty", "0.60: empty", "0.74: empty", "0.83 (×2): empty", "0.92 (×2): empty", "1.03: empty"]}, "charge_correction_eV": 0.65, "nearest_atoms": ["Ni 0.00 0.00 0.00", "Te 0.00 2.01 1.61", "Te 0.00 2.01 -1.62", "Te 1.74 -1.00 -1.62", "Te -1.74 -1.00 -1.62", "Te 1.74 -1.00 1.62", "Te -1.74 -1.00 1.62", "Mo 1.83 -3.18 0.00", "Mo -1.83 -3.18 0.00", "Mo 3.67 0.02 0.00", "Mo -1.85 3.18 0.00", "Mo 1.85 3.18 0.00", "Mo -3.68 0.02 0.00"], "next_states_found": [{"higher_by_eV": {"HSE06": 0.02}, "net_spin_μB": 1, "structure": "One Ni lies on a site of Mo, with 6 Te at 2.57 Å. Its moments are opposed (a broken-symmetry state), so this isn't a true gap between multiplets."}, {"higher_by_eV": {"HSE06": 0.13}, "net_spin_μB": 1, "structure": "One Ni lies 0.31 Å sideways from a site of Mo, with 6 Te at 2.54 (×2), 2.55 (×2) and 2.67 (×2) Å and 1 Mo at 3.32 Å. Of the host's atoms, these have drawn together: Te–Te from 3.57 to 3.09 Å. Its moments are opposed (a broken-symmetry state), so this isn't a true gap between multiplets."}]}, {"charge": 0, "method": "HSE06", "net_spin_μB": 2, "structure": "One Ni lies 0.18 Å sideways from a site of Mo, with 6 Te at 2.55 (×4) and 2.64 (×2) Å. Of the host's atoms, these have drawn together: Te–Te from 3.57 to 3.15 Å.", "largest_moments_μB": ["Mo 0.80", "Mo 0.77", "Mo -0.74", "Mo 0.62", "Mo 0.51", "Mo 0.20", "Mo -0.14"], "Bader_charges_e": ["Ni -0.01"], "one_electron_levels_in_the_gap_eV": {"HSE06": ["0.08: up, filled, 68% on Mo, 29% on Te", "0.14: up, filled, 69% on Mo, 30% on Te", "1.12: up, empty, 57% on Mo, 37% on Te, 5% on Ni", "1.43: up, empty, 71% on Te, 18% on Ni, 11% on Mo", "1.48 (×2): up, empty, 47% on Te, 40% on Mo, 12% on Ni", "0.17: down, filled, 66% on Mo, 31% on Te", "1.01: down, empty, 66% on Mo, 28% on Te, 7% on Ni", "1.32: down, empty, 67% on Mo, 30% on Te", "1.45: down, empty, 70% on Te, 20% on Ni, 11% on Mo", "1.56: down, empty, 62% on Te, 25% on Ni, 14% on Mo"], "r²SCAN+rVV10 with spin–orbit coupling": ["0.12: filled", "0.23 (×2): filled", "0.55: empty", "0.70: empty", "0.80: empty", "0.91: empty", "0.95: empty", "1.00 (×2): empty"]}, "nearest_atoms": ["Ni 0.00 0.00 0.00", "Te 1.83 -1.06 1.57", "Te 1.83 -1.06 -1.57", "Te 0.19 1.94 1.64", "Te 0.19 1.94 -1.64", "Te -1.60 -1.14 1.64", "Te -1.60 -1.14 -1.64", "Mo -1.65 3.05 0.00", "Mo -3.48 -0.10 0.00", "Mo 3.83 -0.09 0.00", "Mo 2.08 -3.26 0.00", "Mo 2.00 3.14 0.00", "Mo -1.80 -3.29 0.00"], "next_states_found": [{"higher_by_eV": {"HSE06": 0.02}, "net_spin_μB": 0, "structure": "One Ni lies 0.07 Å sideways from a site of Mo, with 6 Te at 2.55 (×2) and 2.58 (×4) Å. Its moments are opposed (a broken-symmetry state), so this isn't a true gap between multiplets."}, {"higher_by_eV": {"HSE06": 0.1}, "net_spin_μB": 4, "structure": "One Ni lies on a site of Mo, with 6 Te at 2.59 Å."}]}, {"charge": -1, "method": "HSE06", "net_spin_μB": 1, "structure": "One Ni lies on a site of Mo, with 6 Te at 2.57 Å.", "largest_moments_μB": ["Mo 0.79", "Mo 0.79", "Mo -0.75", "Mo -0.74", "Mo 0.57", "Mo 0.57", "Mo -0.16"], "Bader_charges_e": ["Ni -0.00"], "one_electron_levels_in_the_gap_eV": {"HSE06": ["0.08: up, filled, 65% on Mo, 31% on Te", "0.20 (×2): up, filled, 69% on Mo, 30% on Te", "1.22: up, empty, 55% on Mo, 40% on Te, 5% on Ni", "0.16: down, filled, 67% on Mo, 30% on Te", "0.32: down, filled, 63% on Mo, 32% on Te, 5% on Ni", "1.39: down, empty, 67% on Mo, 30% on Te"], "r²SCAN+rVV10 with spin–orbit coupling": ["0.08: filled", "0.21 (×2): filled", "0.28 (×2): filled", "0.82: empty", "0.91: empty"]}, "charge_correction_eV": 0.63, "nearest_atoms": ["Ni 0.00 0.00 0.00", "Te 0.00 2.00 -1.60", "Te 0.00 2.00 1.60", "Te 1.73 -1.01 1.61", "Te 1.73 -1.01 -1.61", "Te -1.73 -1.01 1.61", "Te -1.73 -1.01 -1.61", "Mo 3.68 -0.03 0.00", "Mo -3.69 -0.03 0.00", "Mo -1.83 3.24 0.00", "Mo 1.83 3.24 0.00", "Mo 1.95 -3.18 0.00", "Mo -1.95 -3.18 0.00"], "next_states_found": [{"higher_by_eV": {"HSE06": 0.16}, "net_spin_μB": 3, "structure": "One Ni lies on a site of Mo, with 6 Te at 2.56 (×4) and 2.59 (×2) Å. Its moments are opposed (a broken-symmetry state), so this isn't a true gap between multiplets."}, {"higher_by_eV": {"HSE06": 0.18}, "net_spin_μB": 3, "structure": "One Ni lies 0.18 Å along the normal and 0.68 Å sideways from a site of Mo, with 5 Te at 2.50 (×4) and 2.72 Å and 2 Mo at 3.04 and 3.06 Å. From it, that site's other neighbours are 1 Te at 3.55 Å. Its moments are opposed (a broken-symmetry state), so this isn't a true gap between multiplets."}]}, {"charge": -2, "method": "HSE06", "net_spin_μB": 0, "structure": "One Ni lies on a site of Mo, with 6 Te at 2.56 Å.", "largest_moments_μB": ["Mo 0.75", "Mo -0.75", "Mo -0.73", "Mo 0.73", "Mo -0.73", "Mo 0.72", "Mo -0.14"], "Bader_charges_e": ["Ni +0.02"], "one_electron_levels_in_the_gap_eV": {"HSE06": ["0.17: up, filled, 69% on Mo, 29% on Te", "0.25: up, filled, 64% on Mo, 32% on Te", "0.61: up, filled, 58% on Mo, 35% on Te, 6% on Ni", "0.17: down, filled, 69% on Mo, 29% on Te", "0.25: down, filled, 64% on Mo, 32% on Te", "0.61: down, filled, 58% on Mo, 35% on Te, 6% on Ni"], "r²SCAN+rVV10 with spin–orbit coupling": ["0.22 (×2): filled", "0.27: filled", "0.33: filled", "0.37: filled", "0.41: filled", "0.88: empty", "0.93: empty"]}, "charge_correction_eV": 2.57, "nearest_atoms": ["Ni 0.00 0.00 0.00", "Te -0.01 2.01 -1.59", "Te -0.01 2.01 1.59", "Te -1.75 -0.99 -1.59", "Te -1.75 -0.99 1.59", "Te 1.74 -1.00 -1.59", "Te 1.74 -1.00 1.60", "Mo 1.90 -3.20 0.00", "Mo 3.72 -0.04 0.00", "Mo -1.92 -3.20 0.00", "Mo 1.82 3.26 0.00", "Mo -1.84 3.27 0.00", "Mo -3.75 -0.03 0.00"], "next_states_found": [{"higher_by_eV": {"HSE06": 0.03}, "net_spin_μB": 0, "structure": "One Ni lies 0.28 Å along the normal and 0.73 Å sideways from a site of Mo, with 5 Te at 2.48 (×4) and 2.65 Å and 2 Mo at 3.02 Å. From it, that site's other neighbours are 1 Te at 3.85 Å. Its moments are opposed (a broken-symmetry state), so this isn't a true gap between multiplets."}, {"higher_by_eV": {"HSE06": 0.05}, "net_spin_μB": 2, "structure": "One Ni lies 0.28 Å along the normal and 0.71 Å sideways from a site of Mo, with 5 Te at 2.48 (×4) and 2.67 Å and 2 Mo at 3.03 Å. From it, that site's other neighbours are 1 Te at 3.85 Å. The sheet bends by 0.1 Å across the cell. Its moments are opposed (a broken-symmetry state), so this isn't a true gap between multiplets."}]}], "lowest_neutral_shapes_of_the_search": [{"method": "r²SCAN+rVV10, roughly, in the small cell", "above_the_lowest_eV": 0.0, "net_spin_μB": 2, "structure": "One Ni lies 0.07 Å sideways from a site of Mo, with 6 Te at 2.57 (×2) and 2.59 (×4) Å."}, {"method": "r²SCAN+rVV10, roughly, in the small cell", "above_the_lowest_eV": 0.14, "net_spin_μB": 0, "structure": "One Ni lies 0.34 Å sideways from a site of Mo, with 6 Te at 2.54 (×4) and 2.67 (×2) Å and 1 Mo at 3.31 Å. Of the host's atoms, these have drawn together: Te–Te from 3.59 to 3.13 Å."}, {"method": "r²SCAN+rVV10, roughly, in the small cell", "above_the_lowest_eV": 0.15, "net_spin_μB": 2, "structure": "One Ni lies 0.18 Å along the normal and 0.55 Å sideways from a site of Mo, with 5 Te at 2.50 (×2), 2.53 (×2) and 2.67 Å and 2 Mo at 3.09 and 3.22 Å. From it, that site's other neighbours are 1 Te at 3.39 Å."}, {"method": "r²SCAN+rVV10, roughly, in the small cell", "above_the_lowest_eV": 0.17, "net_spin_μB": 2, "structure": "One Ni lies 0.30 Å sideways from a site of Mo, with 6 Te at 2.61 (×2) and 2.65 (×4) Å and 2 Mo at 3.33 Å."}], "run_times": ["r²SCAN+rVV10 single point in our DFT code (36 atoms): 14 s on 4 vCPUs (AMD EPYC).", "r²SCAN+rVV10 rough relaxations of the search, up to eight in turn, in our DFT code, 23 runs (36 atoms): 97 to 1,266 s each on 4 vCPUs (AMD EPYC, Intel Xeon).", "relaxations with a learned potential, and not DFT (36 atoms): 10 s on one shared H100.", "relaxations with the learned potential PET-MAD, and not DFT (36 atoms): 95 s on 16 vCPUs (AMD EPYC).", "r²SCAN+rVV10 single point in our DFT code, 7 runs (108 atoms): 43 to 263 s each on 16 vCPUs (AMD EPYC).", "r²SCAN+rVV10 relaxation in our DFT code, 23 runs (108 atoms): 131 to 1,359 s each on 16 vCPUs (AMD EPYC, Intel Xeon).", "HSE06 single point in our DFT code (108 atoms): 14 s on one H100.", "HSE06 relaxation in our DFT code, 32 runs (108 atoms): 16 to 59 s each on one H200.", "HSE06 search for a lower electronic state in our DFT code, 5 runs (108 atoms): 96 to 136 s each on one H200.", "r²SCAN+rVV10 search for a lower electronic state in our DFT code, 7 runs (108 atoms): 1,235 to 2,881 s each on 16 vCPUs (AMD EPYC, Intel Xeon).", "screened hybrid single point in our DFT code (108 atoms): 31 s on one H200.", "screened hybrid single point with a search for a lower electronic state in our DFT code, 5 runs (108 atoms): 136 to 167 s each on one H200.", "rev-vdW-DF2 single point in our DFT code (108 atoms): 26 s on 16 vCPUs (AMD EPYC).", "rev-vdW-DF2 relaxation with a search for a lower electronic state in our DFT code, 5 runs (108 atoms): 266 to 434 s each on 16 vCPUs (AMD EPYC).", "r²SCAN+rVV10 spin–orbit single point in our DFT code (108 atoms): 15 s on one H200.", "r²SCAN+rVV10 spin–orbit single point with a search for a lower electronic state in our DFT code, 5 runs (108 atoms): 57 to 72 s each on one H200.", "HSE06 search for a lower electronic state in our DFT code (108 atoms): 2,695 s on 32 vCPUs (Intel Xeon)."]}